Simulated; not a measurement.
{"fragment": "SiH4", "formula": "SiH4", "covered_by": "CO*, 4 in the cell, or 3.0 a nm²", "face": "Mo₃Si(110)", "about": "Part of a network of reactions for the thermal atomic layer deposition of Mo3Si on itself. The slab was cut from the crystal at rev-vdW-DF2's lattice (a = 4.891 Å), and is 6.7 Å thick, with its lowest 44% of atoms held and Si outermost. In rev-vdW-DF2 it had the lowest surface energy of 15 endings of 5 low-index faces that aren't polar, each in its smallest cell, at chemical potentials midway between those of the film's equilibria with its two neighbouring solids. In rev-vdW-DF2's tests of this slab with Cl, CO and an adatom, a finer k-mesh than the energies' moved an energy of adsorption by up to 0.008 eV (0.5%), a wider cell (where the site was the same) by 0.005 eV (0.3%), and more held layers by 0.05 eV (3.1%), where the percentages are of those energies' mean size.", "method": "Plane-wave PAW DFT in our DFT code. rev-vdW-DF2 made the structures and vibrations, from starts that learned potentials proposed, and r²SCAN+rVV10, optB88-vdW and RPBE are single points on those structures. optB88-vdW is close kin to rev-vdW-DF2, so their agreement shows little. RPBE has no dispersion, so it binds large fragments too weakly, to the slab and to each other. A star marks what is adsorbed. Energies are electronic, with no zero-point energy unless they say so. PET-MAD ran with D3 dispersion. The slab is Mo48Si24, with its lowest 32 atoms held, in a cell of 1.35 nm² by 25 Å, with a dipole correction. Its k-mesh is 2×2 shifted for structures and 3×3 shifted for energies, which are extrapolated from a Gaussian smearing of 0.2 eV. Each energy had a search for lower electronic states. rev-vdW-DF2's also tested for a magnet, and the other methods have spin only where it found one. In a bond or a structure the slab's atoms are marked (s) and the layer's (l), and z is from the slab's highest atom under the layer alone. Atoms count as bonded within 1.22 times the sum of their covalent radii plus 0.1 Å, and hollows of different stacking aren't told apart. Wavenumbers are with the slab held still, so by the reduced mass the stretch of a bond to one of its atoms is too low, by up to about half where that atom is much the lighter. The layer is held still too, so the stretch of a heavy atom's bond to one of its light atoms can be several times too low. The layer's copies are spectators, and whatever the equation names is added to them. Every structure has that same count, which stay whole on the slab but are arranged anew, and its energy is taken against the layer alone, as its own search arranged it, which needn't be the lowest way. What is added can squeeze the spectators into the rest of a small cell, which can cost more than on a wide face at this coverage. Only a metal atom that is added, bare or in a complex, may bond to spectators, and not if one of its ligands is their like. Any other bond to one counts as another species, and so as another step. Whether such a layer would form, or last at a process's temperature, isn't tested here.", "the_layer_alone_in_rev-vdW-DF2": {"copies_by_their_bonds": {"C to 1 Mo": 4}}, "known_errors": ["Against 9 binding energies of H, O and small molecules on Ru, Rh and Ir, derived from measurements, the mean absolute error was 0.33 eV (29% of the mean size) in rev-vdW-DF2, 0.49 (43%) in r²SCAN+rVV10, 0.33 (29%) in optB88-vdW and 0.29 (25%) in RPBE. In rev-vdW-DF2, all of them were too strong. RPBE's error is mostly that of NH₃ and two alkanes, which it binds too weakly or not at all. In rev-vdW-DF2, 7 differences between them of over 0.2 eV (0.61 on average) were 25% off, and 100% had the right sign. So rev-vdW-DF2 missed our pass mark (0.2 eV and 25%, with differences under 50% off and 85% right in sign). Trends between faces are barely tested. No measured case had a halogen, a precursor or a large ligand, or was on Mo or a compound.", "That check is of clean faces. Among spectators only two values were checked, water's binding among O on Ru and CO's barrier to burning among O on Rh (with 0.44 of a layer, against the measured 0.5), and the mean absolute error was 0.18 eV (20% of the mean size) in rev-vdW-DF2, 0.33 (37%) in r²SCAN+rVV10, 0.18 (21%) in optB88-vdW and 0.27 (30%) in RPBE. These are too few for a pass.", "A lower arrangement may exist. A fragment that is no step's reactant has seldom had such a start.", "Of 161 random states and tops on covered faces, a search twice as long from another seed found one lower by over 0.1 eV for 29 (18%), by 1.12 eV at most, and only a higher one for 25. It found one for 1 of the 2 that had none.", "In 14 random cases with no spin in the narrower cells, VASP's r²SCAN+rVV10 gave the saddles' heights over their two ends within 0.008 eV of this program's on average (1.0% of their mean size), and 0.04 eV at worst."], "search": "The learned potential PET-MAD relaxed 56 starts, and then 32 changes to the lowest. The starts brought the free molecule down onto the layer or into a hole in it, or took its poses from the clean face, so a lower form may lie behind a barrier. Another learned potential relaxed the lowest again. DFT relaxed 4 of the proposed structures.", "reaction": "SiH4(g) → SiH4*", "its_energy_eV": {"covered": {"rev-vdW-DF2": -1.39, "r²SCAN+rVV10": -1.51, "optB88-vdW": -1.25, "RPBE": -0.82, "range": "0.69 eV, 56% of their mean size (0.26 eV without RPBE)", "signs": "agree"}, "clean": {"rev-vdW-DF2": -1.39, "r²SCAN+rVV10": -1.52, "optB88-vdW": -1.25, "RPBE": -0.84}}, "rise_from_the_clean_face_eV": {"rev-vdW-DF2": 0.01, "r²SCAN+rVV10": 0.01, "optB88-vdW": 0.01, "RPBE": 0.02, "range": "0.01 eV, of values near zero (0.00 eV without RPBE)", "signs": "too near zero to tell"}, "entrance": "PET-MAD pressed the molecule through the layer onto the slab and lifted it off in several ways, and DFT relaxed only the highest point of the lowest one or two, with the height of its centre held and springs that keep its bonds from stretching far, which can raise it. A point whose layer then moved by over 0.8 Å is passed over, so the easiest way in may be lower. It lay 4.5 Å from the slab, and at -0.07 eV against the free molecule in rev-vdW-DF2. So no clear barrier over the gas was seen, but the potential may hide one further in. The layer moved by up to 0.3 Å in that relaxation, so a point further in may lie higher.", "in_rev-vdW-DF2": {"bonded": "Si to 2 Mo and 2 Si; H to 1 Mo (×2)", "bonded_on_the_clean_face": "Si to 2 Mo and 2 Si; H to 1 Mo (×2)", "bonds_to_the_slab_Å": {"Si1–Mo(s)": [2.64, 2.66], "Si1–Si(s)": [2.76, 2.77], "H3–Mo(s)": [1.82], "H4–Mo(s)": [1.82]}, "own_bonds_Å": {"Si1–H2": 1.5, "Si1–H3": 1.71, "Si1–H4": 1.71, "Si1–H5": 1.5}, "bader_charge_e": -0.31, "bader_charges_e": {"Si1": 1.98, "H2": -0.63, "H3": -0.51, "H4": -0.52, "H5": -0.63}, "work_function_eV": {"the_layer_alone": 5.27, "with_it": 5.21}, "wavenumbers_cm-1": "153 180 278 489 506 633 711 726 925 1103 1167 1501 1537 2088 2100", "to_the_nearest_spectators_Å": ["Si1–C(l) 3.80", "Si1–C(l) 3.83", "H4–C(l) 4.90"], "structure_Å": "Si1 0.00 0.00 1.71; H2 1.16 0.28 2.62; H3 -0.52 1.59 1.38; H4 0.53 -1.59 1.37; H5 -1.16 -0.29 2.61; Mo(s) 0.40 -1.52 -0.44; Mo(s) -0.38 1.49 -0.44; Si(s) -2.02 -0.68 -0.05; Si(s) 2.03 0.68 -0.05; C(l) 3.56 -1.31 1.58; C(l) -3.56 1.43 1.60; C(l) 4.55 -4.38 1.60"}, "run_times": ["a search for a fragment's layers with the learned potential PET-MAD (112 atoms): 2,717 s on 16 vCPUs (AMD EPYC).", "anneals by molecular dynamics, and relaxations with a learned potential, and not DFT (80 atoms): 145 s on one shared H100.", "relaxations with a learned potential, and not DFT, 2 runs (80 to 85 atoms): 1 to 2 s each on one shared H100.", "rev-vdW-DF2 relaxation of a slab in our DFT code, 9 runs (80 to 85 atoms): 59 to 240 s each on 16 vCPUs (AMD EPYC, Intel Xeon).", "rev-vdW-DF2 single point on a slab in our DFT code, with a search for lower electronic states, 7 runs (80 to 85 atoms): 67 to 725 s each on 16 vCPUs (AMD EPYC, Intel Xeon).", "a search for a fragment's poses with the learned potential PET-MAD (77 atoms): 244 s on 16 vCPUs (AMD EPYC).", "a search for a fragment's poses among spectators with the learned potential PET-MAD (85 atoms): 699 s on 16 vCPUs (Intel Xeon).", "r²SCAN+rVV10 single point on a slab in our DFT code, with a search for lower electronic states, 4 runs (80 to 85 atoms): 138 to 239 s each on 16 vCPUs (AMD EPYC, Intel Xeon).", "optB88-vdW single point on a slab in our DFT code, with a search for lower electronic states, 4 runs (80 to 85 atoms): 45 to 127 s each on 16 vCPUs (AMD EPYC, Intel Xeon).", "RPBE single point on a slab in our DFT code, with a search for lower electronic states, 4 runs (80 to 85 atoms): 44 to 67 s each on 16 vCPUs (AMD EPYC, Intel Xeon).", "rev-vdW-DF2 force constants of an adsorbate by finite differences in our DFT code (85 atoms): 845 s on 16 vCPUs (Intel Xeon).", "rev-vdW-DF2 relaxation with a molecule's height held in our DFT code, with the learned potential PET-MAD choosing the steps, 2 runs (85 atoms): 98 to 346 s each on 16 vCPUs (AMD EPYC, Intel Xeon)."]}